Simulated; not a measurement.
{"material": "HfO2 with Sc on 12.5% of the cation sites and compensating vacancies on 3.12% of the O sites, as a (111) film at -2% biaxial strain", "series": ["HfO2 with 2n Sc on cation sites and n anion vacancies, in a cell of 32 formula units, as a (111) film at -2% strain: the number n changes", "Fluorite oxides with 4 Sc on cation sites and 2 anion vacancies, in a cell of 32 formula units, as a (111) film at -2% strain: the host changes", "HfO2 with 4 X on cation sites and 2 anion vacancies, in a cell of 32 formula units, as a (111) film at -2% strain: the element X changes", "HfO2 with 4 Sc on cation sites and 2 anion vacancies, in a cell of 32 formula units, as a (111) film: the strain changes"], "method": "Plane-wave PAW DFT in our DFT code, with static nuclei, in a neutral periodic cell of 32 formula units, Hf28Sc4O62. Structures were searched with the learned potential PET-MAD, which also proposed the steps, and relaxed on r²SCAN+rVV10's forces at the k-point (¼, ¼, ¼). Values in r²SCAN, PBEsol and LDA are each relaxed again in that functional, on its own lattice, and HSE06's are single points on the r²SCAN+rVV10 structures. Energies, gaps and charges are taken on four k-points that include Γ, after a search for lower electronic states, which also tries spin in the main method, and in the others if the gap is narrow. A gap is between the last filled and the first empty level there, a defect's included. The smooth cutoff is centred at 570 eV, or 510 eV in HSE06. The film is a bulk cell with no surfaces, whose plane is held at this strain from the same composition's stress-free polar phase (positive is tensile). It can stretch and shear out of that plane. The polar phase's long axis is a, its polar and spacer layers alternate along b, and its polar axis is c. Space groups are those of the pure oxides. The starting state was tested for a plateau by relaxing its atoms further, towards 0.001 eV/Å, and then its cell if they moved, and any fall of over 0.5 meV per formula unit was kept. The reversed states and any minimum on a route weren't tested so. The cations are in one fixed quasi-random arrangement. Coordinations are Hoppe's effective ones, with their weighted bond lengths. The dopants' and vacancies' sites aren't searched again in the reversed state, so it can differ in energy. Uniform reversal is a climbing elastic band on which the rows of anions along c are held in step, as is the ions' net shift along a and b. The atoms are otherwise free. A barrier is its top over the starting state. That top wasn't tested for a second unstable direction, so a lower way may lie beside it. The polarisation is half the charge that a reversal moves along c, by Berry phases. Those phases, and the images' and the reversed state's energies, are at (¼, ¼, ¼). The steepest slope is the field along c at which the band's own path would run downhill throughout. Nothing is relaxed in a field, so it only estimates the intrinsic coercive field. Real films switch by nuclei and moving walls, at lower fields. The free path holds no atoms, and its barrier depends on the cell's size. It was searched with PET-MAD, on which its way between the saddles rests. The other methods have only the saddle that is highest in the main one.", "known_errors": ["The checks against measurements give mean differences, for r²SCAN+rVV10 unless another method is named. Our marks were set beforehand. A value's is in brackets, and changes between compositions or stresses have to be within 50% of their size, with 80% going the right way.", "The polarisation by the tetragonal route, against spontaneous ones inferred from Y-doped HfO2 films: 12% off on 3 values (mark 20%). This met our marks.", "That polarisation, against √3 times the remanent one of (111) HfO2 films with Ce, Y or Zr: 2.1 times as large on 5 values (mark 20%); the changes are 46% off; 2 of 2 go the right way. This missed our marks. A remanent value counts only the part of a film that is polar and switches.", "The steepest slope of a uniform reversal's energy against its polarisation, on the route where it's least, against the coercive fields along c of (111) HfO2 films with Ce, Y or Zr: 7.7 times as large on 5 values (mark 50%). This missed our marks. Films switch by nuclei and moving walls.", "Barriers have no measured values. Other dopants weren't checked, nor the effects of vacancies or strain.", "VASP's r²SCAN+rVV10 differs by 4% on 22 barriers (of 74 meV per formula unit on average).", "In undoped crystals, on 24 barriers (of 106 meV per formula unit on average), the differences from the RPA are 5% for r²SCAN+rVV10, 7% for r²SCAN, 5% for PBEsol, 9% for LDA and 12% for HSE06.", "The free path is searched twice, the second time harder, and the lower sound one is kept. ", "Our DFT code warns that the Berry phases' mesh is coarse, but 2×2×4 k-points changed 15 polarisations by 0.3% at most.", "Another quasi-random arrangement of the dopants changed 48 uniform barriers by 11% on average, and 37 meV per formula unit at most."], "doubts": ["Some of these results are doubtful; see the notes after them."], "starting_state": {"r²SCAN+rVV10": {"a_b_c_A": [5.157, 5.002, 5.041], "angles_deg": [88.2, 88.4, 88.6], "volume_per_cation_site_A3": 32.47, "by_element": {"Sc": {"coordination": 6.1, "bond_A": 2.115, "bader_charge_e": 2.12}, "Hf": {"coordination": 6.6, "bond_A": 2.114, "bader_charge_e": 2.72}, "O": {"coordination": 3.4, "bond_A": 2.114, "bader_charge_e": -1.36}}, "mean_anion_shifts_from_fluorite_A": {"tetragonal_along_a": 0.309, "polar_along_c": 0.276, "antipolar_along_c": 0.273}, "mean_stress_in_the_plane_GPa": -6.7}, "gap_eV": {"r²SCAN+rVV10": 4.41, "HSE06": 5.53}}, "uniform_reversal": {"by the tetragonal structure": {"motion": "The threefold oxygens go back through their fluorite sites, and the same layers end polar.", "barrier_meV_per_formula_unit": {"r²SCAN+rVV10": 56.8, "r²SCAN": 58.2, "HSE06": 55.3}, "polarisation_uC_per_cm2": {"r²SCAN+rVV10": 52.2, "r²SCAN": 51.1, "PBEsol": 52.6, "LDA": 54.0}, "steepest_slope_as_a_field_there_and_back_MV_per_cm": {"r²SCAN+rVV10": [25.4, 21.1], "r²SCAN": [24.8, 22.3], "PBEsol": [22.8, 20.3], "LDA": [23.4, 22.4]}, "reversed_state's_energy_meV_per_formula_unit": {"r²SCAN+rVV10": 18.1, "r²SCAN": 17.3, "PBEsol": 17.1, "LDA": 18.2}, "r²SCAN+rVV10": {"tetragonal_minimum": "a distorted one, in which only 24% of the Hf and Zr that could have eight bonds keep them", "polarisation_normal_to_the_film_uC_per_cm2": 31.1, "anions'_mean_travel_against_the_cations_A": 0.552, "effective_charge_of_an_anion_over_that_travel_e": -1.98, "images": {"charge_switched_uC_per_cm2": [0.0, 3.7, 5.7, 11.7, 17.6, 24.3, 32.0, 39.9, 40.5, 47.3, 51.9, 57.0, 60.9, 66.3, 74.9, 85.8, 92.6, 98.7, 104.3], "energy_meV_per_formula_unit": [0.0, 19.3, 26.5, 24.1, 32.5, 35.7, 50.2, 56.9, 56.8, 47.1, 27.9, 6.5, -1.9, 9.0, 35.2, 50.8, 43.7, 27.9, 18.1], "largest_force_left_eV_per_A": 0.07}}, "top": {"r²SCAN+rVV10": {"a_b_c_A": [5.124, 5.034, 5.04], "angles_deg": [87.8, 88.8, 88.6], "volume_per_cation_site_A3": 32.46, "by_element": {"Sc": {"coordination": 6.3, "bond_A": 2.139, "bader_charge_e": 2.13}, "Hf": {"coordination": 6.6, "bond_A": 2.117, "bader_charge_e": 2.72}, "O": {"coordination": 3.4, "bond_A": 2.121, "bader_charge_e": -1.37}}, "mean_anion_shifts_from_fluorite_A": {"tetragonal_along_a": 0.234, "polar_along_c": 0.057, "antipolar_along_c": 0.048}, "mean_stress_in_the_plane_GPa": -5.2}, "gap_eV": {"r²SCAN+rVV10": 4.39, "HSE06": 5.53}}}, "with the layers changing roles": {"motion": "The spacer layers turn polar as the polar ones turn into spacers. Halfway is the Pbcn structure, or the tetragonal one where the antipolar shift vanishes.", "barrier_meV_per_formula_unit": {"r²SCAN+rVV10": 76.5, "r²SCAN": 72.7, "PBEsol": 68.7, "LDA": 69.0, "HSE06": 66.6}, "polarisation_uC_per_cm2": {"r²SCAN+rVV10": 50.9, "r²SCAN": 49.5, "PBEsol": 51.0, "LDA": 52.8}, "steepest_slope_as_a_field_there_and_back_MV_per_cm": {"r²SCAN+rVV10": [16.1, 7.9], "r²SCAN": [13.9, 7.3], "PBEsol": [11.0, 6.9], "LDA": [10.0, 6.7]}, "reversed_state's_energy_meV_per_formula_unit": {"r²SCAN+rVV10": 44.9, "r²SCAN": 43.2, "PBEsol": 41.8, "LDA": 45.6}, "antipolar_shift_near_halfway_A": {"r²SCAN+rVV10": 0.01, "r²SCAN": 0.02, "PBEsol": 0.01, "LDA": 0.01}, "r²SCAN+rVV10": {"polarisation_normal_to_the_film_uC_per_cm2": 30.4, "anions'_mean_travel_against_the_cations_A": 0.545, "effective_charge_of_an_anion_over_that_travel_e": -1.95, "images": {"charge_switched_uC_per_cm2": [0.0, 5.4, 11.5, 19.3, 29.8, 41.2, 47.2, 51.4, 62.6, 71.4, 82.3, 92.8, 101.8], "energy_meV_per_formula_unit": [0.0, 5.1, 18.9, 35.3, 49.3, 51.2, 68.6, 65.3, 71.4, 76.6, 70.0, 55.4, 44.9], "largest_force_left_eV_per_A": 0.08}}, "top": {"r²SCAN+rVV10": {"a_b_c_A": [5.208, 5.023, 5.05], "angles_deg": [87.9, 87.7, 87.8], "volume_per_cation_site_A3": 32.95, "by_element": {"Sc": {"coordination": 6.0, "bond_A": 2.112, "bader_charge_e": 2.12}, "Hf": {"coordination": 6.3, "bond_A": 2.113, "bader_charge_e": 2.72}, "O": {"coordination": 3.3, "bond_A": 2.115, "bader_charge_e": -1.36}}, "mean_anion_shifts_from_fluorite_A": {"tetragonal_along_a": 0.278, "polar_along_c": -0.099, "antipolar_along_c": 0.104}, "mean_stress_in_the_plane_GPa": -3.6}, "gap_eV": {"r²SCAN+rVV10": 3.64, "HSE06": 4.73}}}, "across the cation planes": {"motion": "The threefold oxygens go on through a plane of cations, by the Pbcm structure. That moves charge the opposite way to the other two routes.", "barrier_meV_per_formula_unit": {"r²SCAN+rVV10": 164.2, "r²SCAN": 174.4, "PBEsol": 160.3, "LDA": 158.9, "HSE06": 189.6}, "polarisation_uC_per_cm2": {"r²SCAN+rVV10": 72.2, "r²SCAN": 72.6, "PBEsol": 71.9, "LDA": 72.7}, "steepest_slope_as_a_field_there_and_back_MV_per_cm": {"r²SCAN+rVV10": [20.8, 22.0], "r²SCAN": [21.6, 22.4], "PBEsol": [20.2, 21.7], "LDA": [21.0, 22.1]}, "reversed_state's_energy_meV_per_formula_unit": {"r²SCAN+rVV10": 7.0, "r²SCAN": 7.4, "PBEsol": 6.6, "LDA": 6.3}, "r²SCAN+rVV10": {"polarisation_normal_to_the_film_uC_per_cm2": 43.1, "anions'_mean_travel_against_the_cations_A": 0.748, "effective_charge_of_an_anion_over_that_travel_e": -2.02, "images": {"charge_switched_uC_per_cm2": [0.0, 9.1, 23.6, 42.5, 63.5, 83.8, 100.6, 113.5, 125.8, 136.2, 144.5], "energy_meV_per_formula_unit": [0.0, 11.6, 63.1, 130.8, 152.4, 164.4, 149.5, 112.9, 63.4, 20.1, 7.0], "largest_force_left_eV_per_A": 0.05}}, "top": {"r²SCAN+rVV10": {"a_b_c_A": [5.162, 4.941, 4.991], "angles_deg": [89.4, 88.9, 89.2], "volume_per_cation_site_A3": 31.82, "by_element": {"Sc": {"coordination": 5.9, "bond_A": 2.111, "bader_charge_e": 2.1}, "Hf": {"coordination": 6.3, "bond_A": 2.105, "bader_charge_e": 2.7}, "O": {"coordination": 3.2, "bond_A": 2.1, "bader_charge_e": -1.36}}, "mean_anion_shifts_from_fluorite_A": {"tetragonal_along_a": 0.365, "polar_along_c": 0.699, "antipolar_along_c": 0.69}, "mean_stress_in_the_plane_GPa": -7.1}, "gap_eV": {"r²SCAN+rVV10": 3.89, "HSE06": 4.99}}}}, "easiest_uniform_route": {"r²SCAN+rVV10": "by the tetragonal structure", "r²SCAN": "by the tetragonal structure", "LDA": "by the tetragonal structure", "HSE06": "by the tetragonal structure"}, "lowest_free_path_found": {"search": "PET-MAD relaxed 14 paths, towards 3 reversed states. The one that was kept, by its r²SCAN+rVV10 top, began as the route by the tetragonal structure, taken as a moving front. It has 3 high summits in PET-MAD, of which r²SCAN+rVV10 refined 1.", "barrier_meV_per_formula_unit": {"r²SCAN+rVV10": 30.4, "r²SCAN": 33.6, "PBEsol": 27.3, "LDA": 22.3, "HSE06": 31.9}, "PET-MAD": {"deepest_well_on_the_way_under_both_polar_states_meV_per_formula_unit": 6}, "r²SCAN+rVV10": {"barrier_eV_per_cell": 0.97, "barrier_over_the_lowest_uniform_one": 0.54, "rows_of_oxygen_at_the_top": {"under a fifth of the way": 1, "on their way": 5, "over four fifths of the way": 2}}, "top": {"r²SCAN+rVV10": {"a_b_c_A": [5.113, 5.047, 5.027], "angles_deg": [87.8, 89.0, 88.5], "volume_per_cation_site_A3": 32.39, "by_element": {"Sc": {"coordination": 6.2, "bond_A": 2.125, "bader_charge_e": 2.12}, "Hf": {"coordination": 6.7, "bond_A": 2.122, "bader_charge_e": 2.72}, "O": {"coordination": 3.4, "bond_A": 2.123, "bader_charge_e": -1.36}}, "mean_anion_shifts_from_fluorite_A": {"tetragonal_along_a": 0.256, "polar_along_c": 0.004, "antipolar_along_c": -0.043}, "mean_stress_in_the_plane_GPa": -5.1}, "gap_eV": {"r²SCAN+rVV10": 4.67, "HSE06": 5.84}}}, "changes": {"from": "HfO2 with Sc on 12.5% of the cation sites and compensating vacancies on 3.12% of the O sites, as a (111) film at 0% biaxial strain", "the barrier to uniform reversal by the tetragonal structure, in meV per formula unit": {"r²SCAN+rVV10": 5.8, "r²SCAN": 5.1, "HSE06": 7.7, "methods_agree_on_the_sign": "yes"}, "the barrier to uniform reversal with the layers changing roles, in meV per formula unit": {"r²SCAN+rVV10": 12.7, "r²SCAN": 11.4, "PBEsol": 8.7, "LDA": 9.8, "HSE06": 10.6, "methods_agree_on_the_sign": "yes", "note": "The other case's record lists a doubt on this."}, "the barrier to uniform reversal across the cation planes, in meV per formula unit": {"r²SCAN+rVV10": 4.5, "r²SCAN": 6.9, "PBEsol": 3.7, "LDA": 0.4, "HSE06": 5.4, "methods_agree_on_the_sign": "too close to tell"}, "the barrier on the lowest free path found, in meV per formula unit": {"r²SCAN+rVV10": -3.7, "r²SCAN": -3.8, "PBEsol": -4.6, "LDA": -1.4, "HSE06": -2.5, "methods_agree_on_the_sign": "too close to tell"}, "the polarisation that reverses by the tetragonal structure, in μC/cm²": {"r²SCAN+rVV10": 9.1, "r²SCAN": 9.0, "PBEsol": 8.8, "LDA": 8.4, "methods_agree_on_the_sign": "yes"}, "the polarisation that reverses across the cation planes, in μC/cm²": {"r²SCAN+rVV10": 1.9, "r²SCAN": 1.9, "PBEsol": 2.2, "LDA": 2.7, "methods_agree_on_the_sign": "yes"}}, "r²SCAN+rVV10_structure_at_the_top_by_the_tetragonal_structure": {"cell_A": [[10.245, 0.208, 0.17], [0.045, 10.066, 0.17], [0.045, 0.208, 10.077]], "fractional_positions": {"Sc": "0.9847 0.0164 0.0306; 0.2671 0.5219 0.2910; 0.5180 0.5126 0.5192; 0.4835 0.7378 0.7600", "Hf": "0.0107 0.0044 0.5127; 0.0023 0.2561 0.2575; 0.9995 0.2482 0.7669; 0.9931 0.5089 0.0191; 0.0083 0.4988 0.4995; 0.0040 0.7432 0.2570; 0.9728 0.7441 0.7574; 0.2458 0.0086 0.2636; 0.2384 0.0125 0.7534; 0.2543 0.2580 0.0242; 0.2535 0.2642 0.5137; 0.2418 0.4989 0.7612; 0.2491 0.7249 0.0229; 0.2678 0.7439 0.5438; 0.5101 0.0116 0.0100; 0.5001 0.0072 0.4851; 0.4792 0.2552 0.2621; 0.4864 0.2290 0.7556; 0.4990 0.4953 0.0195; 0.5121 0.7431 0.2597; 0.7459 0.0159 0.2599; 0.7603 0.0119 0.7808; 0.7520 0.2634 0.0199; 0.7532 0.2390 0.5189; 0.7438 0.4994 0.2727; 0.7455 0.4928 0.7555; 0.7311 0.7453 0.9972; 0.7672 0.7409 0.5066", "O": "0.1353 0.1195 0.1267; 0.1081 0.1245 0.3720; 0.1378 0.1380 0.6231; 0.1054 0.0965 0.8763; 0.1003 0.3640 0.1239; 0.1480 0.3814 0.3858; 0.1011 0.3866 0.6413; 0.1515 0.3671 0.8860; 0.1332 0.6064 0.1545; 0.1291 0.6401 0.4083; 0.1341 0.6374 0.6583; 0.0937 0.6606 0.9077; 0.1510 0.8609 0.1553; 0.1992 0.9058 0.4410; 0.0750 0.8993 0.6809; 0.3840 0.1255 0.1397; 0.3555 0.1354 0.3907; 0.3869 0.0992 0.6340; 0.3623 0.1027 0.8854; 0.3480 0.3814 0.1556; 0.4042 0.3824 0.4118; 0.3376 0.3445 0.6723; 0.4224 0.3384 0.9211; 0.3892 0.6367 0.1506; 0.3806 0.6507 0.4007; 0.3874 0.5957 0.6536; 0.3438 0.5870 0.9093; 0.3835 0.8641 0.0067; 0.4289 0.9185 0.2997; 0.2984 0.8235 0.7553; 0.6325 0.1271 0.1280; 0.6145 0.1509 0.3769; 0.6360 0.0974 0.6286; 0.6226 0.1455 0.8830; 0.6075 0.3760 0.1674; 0.6631 0.3971 0.4245; 0.6000 0.3708 0.6686; 0.6609 0.4118 0.9221; 0.6394 0.6195 0.1407; 0.6297 0.6438 0.3892; 0.6440 0.6349 0.6441; 0.5883 0.6449 0.9040; 0.6349 0.8749 0.1389; 0.6706 0.8988 0.4147; 0.4593 0.8360 0.5731; 0.6211 0.8912 0.8738; 0.8781 0.1495 0.1504; 0.8585 0.1043 0.4041; 0.8941 0.1140 0.6514; 0.8621 0.1336 0.9027; 0.8574 0.3981 0.1425; 0.9028 0.3591 0.3998; 0.8505 0.3572 0.6506; 0.9056 0.3765 0.8947; 0.8889 0.6567 0.1182; 0.8755 0.6135 0.3713; 0.8933 0.6119 0.6271; 0.8437 0.6227 0.8754; 0.8944 0.9028 0.1851; 0.9412 0.8390 0.4346; 0.8107 0.8538 0.6657; 0.8863 0.8764 0.9094"}}, "notes_on_the_results": {"doubts": ["On the route by the tetragonal structure, in r²SCAN+rVV10, r²SCAN, PBEsol and LDA, an atom ends on another site than its own, as when it fills a vacancy. That hop is part of the route's energies and of the charge that it moves.", "On the route across the cation planes, in r²SCAN+rVV10, r²SCAN, PBEsol and LDA, an atom ends on another site than its own, as when it fills a vacancy. That hop is part of the route's energies and of the charge that it moves."]}, "run_times": ["tighter r²SCAN+rVV10 relaxations of the phases in our DFT code, 5 runs (94 atoms): 57 to 83 s each on 8 vCPUs (AMD EPYC 9755, Intel Xeon).", "one route's r²SCAN+rVV10 relaxations and elastic bands in our DFT code, with starts and steps from PET-MAD, 4 runs (94 atoms): 942 to 2,979 s each on 8 vCPUs (AMD EPYC 9755, Intel Xeon 6975P-C).", "a search for paths with PET-MAD, and its r²SCAN+rVV10 saddles in our DFT code, 2 runs (94 atoms): 1,875 to 4,222 s each on 16 vCPUs (AMD EPYC 9755).", "r²SCAN+rVV10 single points in our DFT code, with a search for lower electronic states and Bader charges (94 atoms): 2,679 s on 8 vCPUs (AMD EPYC 9755).", "the phases, bands and saddle relaxed again in r²SCAN, in our DFT code, with steps from PET-MAD (94 atoms): 3,205 s on 8 vCPUs (AMD EPYC 9755).", "tighter r²SCAN relaxations of the phases in our DFT code (94 atoms): 222 s on 8 vCPUs (AMD EPYC 9755).", "r²SCAN single points in our DFT code, with a search for lower electronic states (94 atoms): 889 s on 8 vCPUs (AMD EPYC 9755).", "the phases, bands and saddle relaxed again in PBEsol, in our DFT code, with steps from PET-MAD (94 atoms): 1,772 s on 8 vCPUs (AMD EPYC 9755).", "tighter PBEsol relaxations of the phases in our DFT code (94 atoms): 203 s on 8 vCPUs (AMD EPYC 9755).", "PBEsol single points in our DFT code, with a search for lower electronic states (94 atoms): 221 s on 8 vCPUs (AMD EPYC 9755).", "the phases, bands and saddle relaxed again in LDA, in our DFT code, with steps from PET-MAD (94 atoms): 4,546 s on 8 vCPUs (AMD EPYC 9755).", "tighter LDA relaxations of the phases in our DFT code (94 atoms): 162 s on 8 vCPUs (AMD EPYC 9755).", "LDA single points in our DFT code, with a search for lower electronic states (94 atoms): 223 s on 8 vCPUs (AMD EPYC 9755).", "HSE06 single points in our DFT code, with a search for lower electronic states (94 atoms): 67 s on one H100.", "r²SCAN+rVV10 single points in our DFT code, with a search for lower electronic states and Berry phases (94 atoms): 3,628 s on 8 vCPUs (AMD EPYC 9755).", "r²SCAN single points in our DFT code, with a search for lower electronic states and Berry phases (94 atoms): 2,866 s on 8 vCPUs (AMD EPYC 9755).", "PBEsol single points in our DFT code, with a search for lower electronic states and Berry phases (94 atoms): 847 s on 8 vCPUs (AMD EPYC 9755).", "LDA single points in our DFT code, with a search for lower electronic states and Berry phases (94 atoms): 920 s on 8 vCPUs (AMD EPYC 9755)."]}